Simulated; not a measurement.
{"formula": "Dy2O3", "space_group": "C2/m", "property": "core-level shift in X-ray photoemission", "of": {"line": "O 1s", "reference": "IrO₂, in space group 136"}, "method": {"name": "r²SCAN without spin–orbit coupling, with a core electron taken out of one atom in a supercell of 45 atoms, and the valence electrons relaxed (ΔSCF). Our own script subtracts the reference crystal's result", "program": "VASP 6.6.1, with our DFT code and pydefect 0.10.1 for a charged supercell's images", "known_error": "In our tests on 16 lines of oxides with a gap, 11 shifts were 0.4 to 1.5 eV above the measured ones, by 1.1 on average, and the others, which were Ti's and those of the narrow-gap Bi₂O₂Se, were up to 0.8 below them."}, "notes": ["The hole leaves the supercell charged. The screening part includes a correction of +0.59 eV for its periodic images, with the electrons' permittivity of 4.0 to 4.1 that our DFT code gives in r²SCAN.", "Counted from the valence band's top, as the known error's measurements of such crystals are too, a shift tells as much of that top as of the atom's charge. Counted from the Fermi level, as most spectra are, the line would lie higher by up to that top's real distance from the conduction band. The top is r²SCAN's, whose error differs between kinds of state, so a small shift between two crystals with unlike tops may be the functional's.", "The 4f electrons of Dy are held in the core, so the line is counted from a valence band's top that leaves out their levels, though those may be the real crystal's highest filled ones.", "The sites of O are numbered as the structure lists them, and a value without a site is the mean over its atoms.", "A positive shift is a higher binding energy than the reference's. The initial-state part is from the level's depth in the ground state, and the screening part is positive where the hole is screened less well than in the reference. Satellites, vibrations and surfaces are left out.", "The level's depth is from the crystal's own cell, and the screening part from two runs of the supercell with the same settings, with the hole and without. There the hole's atom is a species of its own, and the others may have softer PAW files.", "The reference was calculated at its measured structure.", "The remaining notes are on the crystal's structure and ground state.", "Dy is calculated as trivalent, with its 4f electrons held in the core, so their moment and levels are left out. Its PAW file is pslibrary's, regenerated with an added f projector that was set by agreement with VASP.", "The gap in r²SCAN is usually too narrow, but the 4f levels that are left out, above all Pr's and Tb's, can really lie inside a wide gap, and make the real one narrower still."], "caution": "The crystal's structure or ground state is in some doubt; see the notes after the results.", "values": {"binding_energy_from_the_valence_band_top_eV": 527.56, "binding_energy_shift_eV": -2.44, "initial_state_part_eV": -4.06, "screening_part_eV": 1.62, "binding_energy_from_the_valence_band_top_by_site_eV": {"O1": 527.61, "O2": 527.65, "O3": 527.4, "O4": 527.66, "O5": 527.49}, "binding_energy_shift_by_site_eV": {"O1": -2.39, "O2": -2.35, "O3": -2.6, "O4": -2.34, "O5": -2.51}, "initial_state_part_by_site_eV": {"O1": -3.82, "O2": -4.02, "O3": -4.17, "O4": -4.06, "O5": -4.1}, "screening_part_by_site_eV": {"O1": 1.43, "O2": 1.67, "O3": 1.57, "O4": 1.73, "O5": 1.59}, "counted_from": "the valence band's top", "reference_counted_from": "the Fermi level"}, "structure": {"cell": {"a": 13.91, "b": 3.486, "c": 8.596, "beta": 100.07}, "sites": [["Dy", "4i", 0.135, 0, 0.487], ["Dy", "4i", 0.1907, 0, 0.1373], ["Dy", "4i", 0.4669, 0, 0.1869], ["O", "2a", 0, 0, 0], ["O", "4i", 0.0287, 0, 0.6564], ["O", "4i", 0.2941, 0, 0.3764], ["O", "4i", 0.3251, 0, 0.0299], ["O", "4i", 0.3721, 0, 0.7175]], "relaxed_in": "r²SCAN", "starting_structure": "a calculated one from the Open Quantum Materials Database"}, "ground_state": {"method": "r²SCAN", "program": "our DFT code", "energy_above_hull_meV_per_atom": 27, "magnetic_order_without_4f_moments": "none"}, "notes_on_the_results": {"notes": ["The remaining notes are on the crystal's structure and ground state.", "The crystal lies 27 meV per atom above another structure of this formula, one from the Materials Project in space group Ia-3."]}, "run_times": {"this_property": ["Our DFT code, r²SCAN DFPT permittivity and Born charges with their ground state (15 atoms, 60 k-points, 80-point k-mesh for the field's response in a reduced basis, 192-point k-mesh for the sum of the electric susceptibility): 2.1 min on 16 vCPUs (AMD EPYC).", "pydefect, image-charge correction: 2 s on 4 vCPUs (AMD EPYC).", "Its runs, timed or not, include those on its reference."]}}